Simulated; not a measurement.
{"formula": "Mg2CuZn2", "space_group": "Cmc2_1", "property": "relaxed structure and formation energy", "method": {"name": "r²SCAN", "program": "dft", "known_error": "On alloys and other crystals with few anions or none in our tests, it missed measured formation enthalpies by 0.05 eV per atom and volumes by 1.5% on average. Its competing phases and elements may have used any of our builds. Put on one zero, their energies agreed within 0.13 meV per atom in nine of ten, but about one magnetic run in fifty ended in another state."}, "notes": ["A learned potential took the relaxation's first steps, and DFT finished it. No distortion of lower symmetry was looked for, except any that an order of spins or orbitals brings, so the crystal may be unstable against one.", "The hull is built from a list of measured and predicted phases of these elements, in the same method. Most of those were relaxed by a learned potential and then loosely by DFT, which in a few left the potential's cell as it was.", "In our tests the cohesive energies of 22 transition metals missed by 0.4 eV per atom on average, and a compound carries its elements' errors in proportion.", "The states at the Fermi level are averaged over about 0.1 eV.", "A label such as Mg1 counts that element's sites, in the structure's order.", "The formation energy is relative to hcp Mg, fcc Cu and hcp Zn.", "Our list of phases has no other structure of this formula, so none was compared."], "structure": {"cell": {"a": 4.262, "b": 14.504, "c": 5.268}, "sites": [["Mg", "4a", 0, 0.0711, 0], ["Mg", "4a", 0, 0.2762, 0.2526], ["Cu", "4a", 0, 0.1212, 0.5136], ["Zn", "4a", 0, 0.3549, 0.7687], ["Zn", "4a", 0, 0.4631, 0.1618]], "relaxed_in": "r²SCAN", "before_relaxation": {"source": "a calculated one from the Alexandria database", "space_group": "Cmc2_1", "cell": {"a": 4.338, "b": 14.76, "c": 5.265}, "sites": [["Mg", "4a", 0, 0.0704, 0], ["Mg", "4a", 0, 0.2757, 0.2469], ["Cu", "4a", 0, 0.1231, 0.5132], ["Zn", "4a", 0, 0.3535, 0.7591], ["Zn", "4a", 0, 0.4615, 0.1601]]}}, "values": {"formation_energy_eV_per_atom": -0.108, "energy_above_hull_meV_per_atom": 74, "cohesive_energy_eV_per_atom": 2.16, "band_gap_eV": 0.0, "states_at_fermi_level_per_eV_per_atom": 0.23, "unenhanced_sommerfeld_coefficient_mJ_per_K2_per_mol_of_atoms": 0.54, "density_g_per_cm3": 4.95, "volume_Å3_per_atom": 16.28, "magnetic_order": "none", "dimensions_of_bonding": 3, "is_polar": true, "nearest_neighbours_Å": {"Cu–Zn": 2.52, "Mg–Cu": 2.64}, "neighbours": {"Mg1": "3 Cu (1 at 2.66, 1 at 2.79 and 1 at 2.80 Å), 6 Zn (2 at 2.77, 2 at 2.78 and 2 at 2.82 Å) and 5 Mg (1 at 3.26, 2 at 3.34 and 2 at 3.35 Å)", "Mg2": "3 Cu (1 at 2.64 and 2 at 2.89 Å), 5 Zn at 2.75 to 2.95 Å and 3 Mg (1 at 3.26 and 2 at 3.34 Å)", "Cu": "4 Zn (2 at 2.52 and 2 at 2.58 Å) and 6 Mg at 2.64 to 2.89 Å", "Zn1": "2 Cu at 2.52 Å, 2 Zn at 2.60 and 2.70 Å and 6 Mg at 2.77 to 2.95 Å", "Zn2": "2 Cu at 2.58 Å, 4 Zn (1 at 2.60, 1 at 2.70 and 2 at 2.84 Å) and 5 Mg (1 at 2.75, 2 at 2.78 and 2 at 2.82 Å)"}, "lowest_mixture_of_other_formulas": [{"formula": "Mg2CuZn3", "space_group": "R-3m", "share_of_atoms": 0.6, "formation_energy_eV_per_atom": -0.198, "structure_is_from": "Alexandria"}, {"formula": "MgCuZn", "space_group": "Imma", "share_of_atoms": 0.3, "formation_energy_eV_per_atom": -0.208, "structure_is_from": "the Materials Project"}, {"formula": "Mg", "share_of_atoms": 0.1}], "energy_above_that_mixture_meV_per_atom": 74}, "notes_on_the_results": {"notes": ["No lower state came from starting with parallel spins."]}, "run_times": {"relaxation_and_ground_state": ["The learned potential PET-MAD, first guess at the structure, which DFT may not use (10 atoms): 10 s on 4 vCPUs (AMD EPYC).", "r²SCAN single point, 5 runs (10 atoms): from 11 s (216 k-points, light settings) to 33 s (576 k-points) on 4 vCPUs (AMD EPYC), summing to 1.9 min.", "r²SCAN relaxation, 2 runs (10 atoms, 4 steps): 10 s (240 k-points) and 24 s (576 k-points) on 16 vCPUs (AMD EPYC).", "r²SCAN single point with band energies (10 atoms, 270 k-points, bands at 261 k-points): 13 s on 16 vCPUs (AMD EPYC).", "Together these used 21 vCPU-minutes."]}}